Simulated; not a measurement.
{"formula": "Ba3Fe3N5", "space_group": "P-1", "property": "magnetic moments under pressure", "method": {"name": "r²SCAN, from cells of slightly less and more volume with the shape and atoms relaxed, at 0 K", "program": "dft", "known_error": "In our tests of r²SCAN on three strongly magnetic metals, the net moment's fall with pressure was within 12% of the measured one in two of them, but three times too small in YFe₂, and in 29 crystals whose d ln m/d ln V was 1 or more, another meta-GGA found no magnetic order in half, and typically differed by a factor of two in the rest."}, "notes": ["The remaining notes are on the crystal's structure and ground state.", "r²SCAN can give a metal moments that are too large, or that the real one lacks, and can choose the wrong order."], "caution": "The crystal's structure or ground state is in some doubt; see the notes after the results.", "values": {"log_moment_slope_with_log_volume": 0.71, "hydrostatic_bulk_modulus_GPa": 73.3}, "structure": {"cell": {"a": 5.891, "b": 7.946, "c": 8.96, "alpha": 105.01, "beta": 105.19, "gamma": 102.65}, "sites": [["Ba", "2i", 0.172, 0.3673, 0.3836], ["Ba", "2i", 0.2118, 0.2268, 0.7368], ["Ba", "2i", 0.2627, 0.9256, 0.1191], ["Fe", "2i", 0.1819, 0.4829, 0.0901], ["Fe", "2i", 0.4004, 0.8367, 0.4866], ["Fe", "2i", 0.4125, 0.6727, 0.8289], ["N", "2i", 0.1758, 0.5722, 0.9127], ["N", "2i", 0.2506, 0.2544, 0.0605], ["N", "2i", 0.2708, 0.0207, 0.438], ["N", "2i", 0.3449, 0.6583, 0.2952], ["N", "2i", 0.3346, 0.7328, 0.6433]], "relaxed_in": "r²SCAN", "starting_structure": "a calculated one from the Materials Project"}, "ground_state": {"method": "r²SCAN", "program": "dft", "energy_above_hull_meV_per_atom": 15, "magnetic_order": "antiferromagnetic"}, "notes_on_the_results": {"notes": ["With 2% less and more volume (steps of 0.02 in ln V), and the shape and atoms relaxed, in the same magnetic order, the pressure changes by +1.55 and −1.38 GPa, which is a bulk modulus of 73.3 GPa. Each 1% of volume changes a by 0.46%, b by 0.37% and c by 0.24%, and the angles too.", "The integral of the spin density's size, which is 0.87 μB per atom, changes by −1.47% when squeezed and by +1.37% when stretched, so d ln m/d ln V is 0.71.", "The remaining notes are on the crystal's structure and ground state.", "The ground state's bands, in r²SCAN, touch or overlap only slightly, and that functional can close a real gap."]}, "run_times": {"this_property": ["r²SCAN relaxation in a fixed cell, 9 runs (44 atoms, 140 k-points, spin-polarised): from 3.3 min (3 steps) to 7.8 min (10 steps) on 16 vCPUs (AMD EPYC), summing to 54 min."]}}